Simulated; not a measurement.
{"formula": "In3VF6", "space_group": "Pnnm", "property": "infrared spectrum", "method": {"name": "r²SCAN+U (U = 1 eV on V), from the harmonic vibrations at Γ and the Born charges, with those charges from Berry phases, and with the electronic permittivity in HSE06", "program": "dft", "known_error": "In our tests of r²SCAN on 200 measured infrared and Raman lines of 41 crystals, half of the frequencies were within 1.6% and nine in ten within 7%, soft ones worst, but no intensity was compared with a measurement; none of those tests was on a magnet."}, "notes": ["In our tests HSE06's electronic permittivity was 5% below the measured one in MnO, and 7 to 25% below PBEsol+U's in four oxides.", "By symmetry, the optical modes are 7Ag + 7B1g + 5B2g + 5B3g, seen in Raman spectra alone; 6B1u + 10B2u + 10B3u, seen in infrared spectra alone; and 7Au, seen in neither.", "Only a few kinds of bond are examined in naming a mode's motion, so it may also stretch others.", "The magnetic order has less symmetry than the atoms, and the modes are averaged over its domains, so any splitting that it causes is left out.", "The lines are at their harmonic, transverse frequencies, and a negative one is imaginary. Stability away from Γ wasn't calculated. Intensities are areas, averaged over directions and for a mole of the formula as it's written. A relative one has the largest as 100, and is null where symmetry forbids the line. Brackets give the direction of the field that is absorbed. Only the main shares of the kinetic energy are given.", "The remaining notes are on the crystal's structure and ground state.", "In our tests on five chlorides and bromides, the gap in r²SCAN with a U was up to 1.5 eV too narrow. We have tested no fluoride, whose gap may be several eV too narrow.", "r²SCAN+U can choose the wrong magnetic order, or give one to a crystal that really has none."], "caution": "The crystal's structure or ground state is in some doubt; see the notes after the results.", "values": {"infrared_active_lines": 26, "strongest_line_cm-1": null, "as_calculated_for_the_unstable_structure": {"strongest_line_cm-1": 471, "its_intensity_km_per_mol": 1031, "total_intensity_km_per_mol": 4196, "highest_polar_longitudinal_frequency_cm-1": 542, "lines": [{"frequency_cm-1": -34, "symmetry": "B2u (∥ b)", "relative_intensity": 5, "raman_active": false, "kinetic_energy": "In 92%"}, {"frequency_cm-1": -15, "symmetry": "B3u (∥ a)", "relative_intensity": 4, "raman_active": false, "kinetic_energy": "In 84%"}, {"frequency_cm-1": -11, "symmetry": "Au", "relative_intensity": null, "raman_active": false, "kinetic_energy": "In 98%"}, {"frequency_cm-1": 23, "symmetry": "B1u (∥ c)", "relative_intensity": 12, "raman_active": false, "kinetic_energy": "In 88%"}, {"frequency_cm-1": 26, "symmetry": "B3g", "relative_intensity": null, "raman_active": true, "kinetic_energy": "F 98%", "motion": "turns VF₆ groups"}, {"frequency_cm-1": 39, "symmetry": "B2u (∥ b)", "relative_intensity": 0, "raman_active": false, "kinetic_energy": "In 94%"}, {"frequency_cm-1": 41, "symmetry": "Au", "relative_intensity": null, "raman_active": false, "kinetic_energy": "In 60%, F 28%"}, {"frequency_cm-1": 41, "symmetry": "B2g", "relative_intensity": null, "raman_active": true, "kinetic_energy": "F 71%, In 29%", "motion": "turns VF₆ groups"}, {"frequency_cm-1": 47, "symmetry": "B3u (∥ a)", "relative_intensity": 2, "raman_active": false, "kinetic_energy": "In 95%"}, {"frequency_cm-1": 60, "symmetry": "Ag", "relative_intensity": null, "raman_active": true, "kinetic_energy": "In 73%, F 27%"}, {"frequency_cm-1": 61, "symmetry": "B3u (∥ a)", "relative_intensity": 1, "raman_active": false, "kinetic_energy": "In 75%, F 19%"}, {"frequency_cm-1": 62, "symmetry": "B3g", "relative_intensity": null, "raman_active": true, "kinetic_energy": "In 78%, F 22%"}, {"frequency_cm-1": 63, "symmetry": "B1g", "relative_intensity": null, "raman_active": true, "kinetic_energy": "In 80%, F 20%"}, {"frequency_cm-1": 76, "symmetry": "Ag", "relative_intensity": null, "raman_active": true, "kinetic_energy": "In 93%"}, {"frequency_cm-1": 78, "symmetry": "B2u (∥ b)", "relative_intensity": 7, "raman_active": false, "kinetic_energy": "In 45%, F 39%, V 16%"}, {"frequency_cm-1": 80, "symmetry": "B2g", "relative_intensity": null, "raman_active": true, "kinetic_energy": "In 60%, F 40%"}, {"frequency_cm-1": 96, "symmetry": "Au", "relative_intensity": null, "raman_active": false, "kinetic_energy": "F 57%, In 35%"}, {"frequency_cm-1": 98, "symmetry": "B1g", "relative_intensity": null, "raman_active": true, "kinetic_energy": "In 89%"}, {"frequency_cm-1": 101, "symmetry": "B1u (∥ c)", "relative_intensity": 8, "raman_active": false, "kinetic_energy": "F 53%, In 39%"}, {"frequency_cm-1": 103, "symmetry": "B2u (∥ b)", "relative_intensity": 0, "raman_active": false, "kinetic_energy": "In 54%, F 40%"}, {"frequency_cm-1": 114, "symmetry": "B3u (∥ a)", "relative_intensity": 8, "raman_active": false, "kinetic_energy": "F 45%, In 37%, V 18%"}, {"frequency_cm-1": 125, "symmetry": "B2g", "relative_intensity": null, "raman_active": true, "kinetic_energy": "F 93%", "motion": "turns VF₆ groups"}, {"frequency_cm-1": 133, "symmetry": "B3u (∥ a)", "relative_intensity": 1, "raman_active": false, "kinetic_energy": "F 49%, In 29%, V 22%", "motion": "shifts VF₆ groups"}, {"frequency_cm-1": 134, "symmetry": "B3g", "relative_intensity": null, "raman_active": true, "kinetic_energy": "F 84%, In 16%", "motion": "turns VF₆ groups"}, {"frequency_cm-1": 139, "symmetry": "B2u (∥ b)", "relative_intensity": 25, "raman_active": false, "kinetic_energy": "F 44%, In 32%, V 24%", "motion": "shifts VF₆ groups"}, {"frequency_cm-1": 143, "symmetry": "B1u (∥ c)", "relative_intensity": 0, "raman_active": false, "kinetic_energy": "F 97%", "motion": "bends VF₆ groups"}, {"frequency_cm-1": 145, "symmetry": "Au", "relative_intensity": null, "raman_active": false, "kinetic_energy": "F 99%", "motion": "bends VF₆ groups"}, {"frequency_cm-1": 195, "symmetry": "Ag", "relative_intensity": null, "raman_active": true, "kinetic_energy": "F 71%, In 29%", "motion": "turns VF₆ groups"}, {"frequency_cm-1": 195, "symmetry": "B1g", "relative_intensity": null, "raman_active": true, "kinetic_energy": "F 81%, In 19%", "motion": "turns VF₆ groups"}, {"frequency_cm-1": 207, "symmetry": "B3u (∥ a)", "relative_intensity": 5, "raman_active": false, "kinetic_energy": "F 89%", "motion": "bends VF₆ groups"}, {"frequency_cm-1": 208, "symmetry": "B2u (∥ b)", "relative_intensity": 2, "raman_active": false, "kinetic_energy": "F 84%", "motion": "bends VF₆ groups"}, {"frequency_cm-1": 218, "symmetry": "B3g", "relative_intensity": null, "raman_active": true, "kinetic_energy": "F 97%", "motion": "bends VF₆ groups"}, {"frequency_cm-1": 222, "symmetry": "Au", "relative_intensity": null, "raman_active": false, "kinetic_energy": "F 86%", "motion": "bends VF₆ groups"}, {"frequency_cm-1": 223, "symmetry": "B1u (∥ c)", "relative_intensity": 33, "raman_active": false, "kinetic_energy": "F 93%", "motion": "bends VF₆ groups"}, {"frequency_cm-1": 227, "symmetry": "B2g", "relative_intensity": null, "raman_active": true, "kinetic_energy": "F 96%", "motion": "bends VF₆ groups"}, {"frequency_cm-1": 249, "symmetry": "B1g", "relative_intensity": null, "raman_active": true, "kinetic_energy": "F 99%", "motion": "bends VF₆ groups"}, {"frequency_cm-1": 250, "symmetry": "Ag", "relative_intensity": null, "raman_active": true, "kinetic_energy": "F 97%", "motion": "bends VF₆ groups"}, {"frequency_cm-1": 251, "symmetry": "Au", "relative_intensity": null, "raman_active": false, "kinetic_energy": "F 77%, V 18%", "motion": "bends VF₆ groups"}, {"frequency_cm-1": 253, "symmetry": "B1u (∥ c)", "relative_intensity": 0, "raman_active": false, "kinetic_energy": "F 73%, V 25%", "motion": "bends VF₆ groups"}, {"frequency_cm-1": 260, "symmetry": "Ag", "relative_intensity": null, "raman_active": true, "kinetic_energy": "F 98%", "motion": "bends VF₆ groups"}, {"frequency_cm-1": 282, "symmetry": "B3u (∥ a)", "relative_intensity": 21, "raman_active": false, "kinetic_energy": "F 74%, V 22%", "motion": "bends VF₆ groups"}, {"frequency_cm-1": 283, "symmetry": "B2u (∥ b)", "relative_intensity": 1, "raman_active": false, "kinetic_energy": "F 80%, V 18%", "motion": "bends VF₆ groups"}, {"frequency_cm-1": 303, "symmetry": "B3u (∥ a)", "relative_intensity": 1, "raman_active": false, "kinetic_energy": "F 87%", "motion": "bends VF₆ groups"}, {"frequency_cm-1": 305, "symmetry": "B2u (∥ b)", "relative_intensity": 25, "raman_active": false, "kinetic_energy": "F 81%", "motion": "bends VF₆ groups"}, {"frequency_cm-1": 332, "symmetry": "B1g", "relative_intensity": null, "raman_active": true, "kinetic_energy": "F 90%", "motion": "bends VF₆ groups"}, {"frequency_cm-1": 386, "symmetry": "Ag", "relative_intensity": null, "raman_active": true, "kinetic_energy": "F 100%", "motion": "stretches V–F antisymmetrically"}, {"frequency_cm-1": 392, "symmetry": "B3g", "relative_intensity": null, "raman_active": true, "kinetic_energy": "F 100%", "motion": "stretches V–F antisymmetrically"}, {"frequency_cm-1": 392, "symmetry": "B2g", "relative_intensity": null, "raman_active": true, "kinetic_energy": "F 100%", "motion": "stretches V–F antisymmetrically"}, {"frequency_cm-1": 408, "symmetry": "B1g", "relative_intensity": null, "raman_active": true, "kinetic_energy": "F 100%", "motion": "stretches V–F antisymmetrically"}, {"frequency_cm-1": 446, "symmetry": "B2u (∥ b)", "relative_intensity": 65, "raman_active": false, "kinetic_energy": "V 54%, F 46%", "motion": "stretches V–F antisymmetrically"}, {"frequency_cm-1": 454, "symmetry": "B3u (∥ a)", "relative_intensity": 35, "raman_active": false, "kinetic_energy": "V 55%, F 45%", "motion": "stretches V–F antisymmetrically"}, {"frequency_cm-1": 470, "symmetry": "Au", "relative_intensity": null, "raman_active": false, "kinetic_energy": "F 52%, V 48%", "motion": "stretches V–F antisymmetrically"}, {"frequency_cm-1": 471, "symmetry": "B1u (∥ c)", "relative_intensity": 100, "raman_active": false, "kinetic_energy": "F 52%, V 48%", "motion": "stretches V–F antisymmetrically"}, {"frequency_cm-1": 490, "symmetry": "B2u (∥ b)", "relative_intensity": 16, "raman_active": false, "kinetic_energy": "F 54%, V 45%", "motion": "stretches V–F antisymmetrically"}, {"frequency_cm-1": 495, "symmetry": "B3u (∥ a)", "relative_intensity": 26, "raman_active": false, "kinetic_energy": "F 55%, V 44%", "motion": "stretches V–F antisymmetrically"}, {"frequency_cm-1": 518, "symmetry": "B1g", "relative_intensity": null, "raman_active": true, "kinetic_energy": "F 100%", "motion": "stretches V–F symmetrically"}, {"frequency_cm-1": 522, "symmetry": "Ag", "relative_intensity": null, "raman_active": true, "kinetic_energy": "F 100%", "motion": "stretches V–F symmetrically"}]}}, "structure": {"cell": {"a": 7.612, "b": 8.654, "c": 5.552}, "sites": [["In", "2a", 0, 0, 0], ["In", "4g", 0.4181, 0.2738, 0], ["V", "2c", 0, 0.5, 0], ["F", "4g", 0.1205, 0.2953, 0], ["F", "8h", 0.1572, 0.5733, 0.2461]], "relaxed_in": "r²SCAN+U (U = 1 eV on V)", "starting_structure": "a calculated one from the Alexandria database"}, "ground_state": {"method": "r²SCAN+U", "program": "dft", "energy_above_hull_meV_per_atom": 34, "magnetic_order": "ferromagnetic", "kind_of_order_is_decided_in_this_method": false}, "notes_on_the_results": {"notes": ["No line or strength counts as a value, since the structure is unstable.", "The Born charges, as means over directions and each element's atoms, are 1.90 for In, 3.90 for V and −1.60 for F. A line's dipole needn't follow from the mean Born charges, since their principal values run from 1.05 to 2.77 for In, from 3.01 to 4.60 for V and from −2.87 to −0.62 for F.", "An imaginary frequency means that in r²SCAN+U the crystal would distort along that vibration. Moving the atoms along the vibration at 34i cm⁻¹ would lower the space group to Pmn2_1.", "The remaining notes are on the crystal's structure and ground state.", "The crystal's relaxation began in space group P2_1/c with 20 atoms in the primitive cell, and ended within 0.03 Å of the higher symmetry of space group Pnnm.", "The magnetic order is undecided, since the lowest states are too close to rank with confidence."]}, "run_times": {"this_property": ["r²SCAN+U finite-difference Γ-point phonons with their ground state, 2 runs (20 atoms, spin-polarised): 12 min (60 k-points) and 50 min (240 k-points) on 16 vCPUs (AMD EPYC).", "r²SCAN+U single point with Berry-phase polarisation, 31 runs (20 atoms, 175 k-points, spin-polarised): 36 s to 2.4 min each on 16 vCPUs (AMD EPYC), summing to 48 min.", "HSE06 single point (20 atoms, 24 k-points, spin-polarised): 41 min on 16 vCPUs (AMD EPYC).", "HSE06 DFPT permittivity and Born charges with their ground state (20 atoms, 24 k-points, further k-points of its own for the field's response, spin-polarised): 3.0 h on 32 vCPUs (AMD EPYC).", "Together these used 136 vCPU-hours."]}}